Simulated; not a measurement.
{"formula": "InP", "space_group": "F-43m", "property": "point defect", "of": {"defect": "Pb on In's site"}, "method": {"name": "r²SCAN+rVV10 supercell at one k-point, searched from several starting structures in PBEsol, corrected for its size, and set against HSE06's band edges, with the energies of the states that are stable or nearly so from a larger supercell of 128 atoms", "program": "VASP 6.6.1, with our DFT code for the band edges and the permittivity, and pydefect 0.10.1 for the correction", "known_error": "This sort of defect wasn't checked systematically, but donors' levels deeper than 0.1 eV were 0.4 eV from measured ones on average, and anion vacancies' 0.6 eV; formation energies were 0.5 eV off for Schottky and Frenkel pairs, nearly all in halides, and a like calculation of neutral oxygen vacancies was 0.8 eV off; those tests had no larger supercell."}, "notes": ["Charges from +1 to −1 were calculated, in a supercell of 54 atoms whose images lie 12.5 Å apart. There, at one mean-value k-point, away from Γ, VASP relaxed twelve defect structures with PBEsol, and then, with r²SCAN+rVV10, the best at each charge that the defect held. A relaxation stops, often at its first step in the second functional, once it is predicted to gain under 4 meV more in the first or 8 meV in the second, and that gain is counted. One that runs out of steps may have up to 50 meV left. The size correction (after Kumagai and Oba) uses a static permittivity of 12.5.", "Spin–orbit coupling is left out, and could move a level in the 6p shell of Pb by half an eV or more, though hardly one in its 6s shell.", "Only the nearest neighbours are listed, so longer bonds may be left out."], "caution": "Some of these results are doubtful; see the notes after them.", "values": {"host_band_gap_eV": 1.42, "stable_charges": [1, 0], "further_charges_may_be_stable": true, "transition_levels": [{"charges": "+1/0", "above_valence_band_eV": null, "below_conduction_band_eV": null}], "formation_energy_with_fermi_level_at_valence_band_top_eV": {"+1": -0.04, "0": null, "-1": 2.94}, "formation_energy_with_fermi_level_in_mid_gap_eV": 0.67, "growth_for_these_energies": {"favours_the_defect": "most", "chemical_potentials_from_elements_at_0_K_eV": {"Pb": -0.03, "In": -0.66}, "in_equilibrium_with": ["solid Pb₃P₂ from Alexandria", "solid PbP₇ from the Materials Project"]}, "unpaired_electrons": {"+1": 0, "0": 1}}, "structure": {"cell": {"a": 5.886}, "sites": [["In", "4a", 0, 0, 0], ["P", "4c", 0.25, 0.25, 0.25]], "relaxed_in": "r²SCAN+rVV10", "starting_structure": "a measured one from the Crystallography Open Database"}, "ground_state": {"method": "r²SCAN+rVV10", "program": "our DFT code", "energy_above_hull_meV_per_atom": 0, "magnetic_order": "none"}, "notes_on_the_results": {"notes": ["Aligned by the mean electrostatic potential, HSE06's valence-band top lies 0.23 eV below r²SCAN+rVV10's, and its conduction-band bottom 0.12 eV above r²SCAN+rVV10's, whose gap is 1.06 eV with the supercell's settings. Unless it is said below, a deep level stays put while those edges move, so its depth changes by that edge's shift.", "With r²SCAN+rVV10, VASP also relaxed the states that are stable or nearly so in a larger supercell, of 128 atoms whose images lie 16.6 Å apart, and corrected them likewise. That changed their energies by 0.00 eV at +1, −0.02 eV at 0 and −0.01 eV at 0 with the electron trapped. The results include those changes, while the structures, the relaxation that follows a capture and any other state's energy are the first cell's. Counting from the valence-band top, the first cell alone gave (+1/0) at 1.09 eV. Not all of that is settled.", "It isn't known whether the defect can turn negative.", "At a charge of +1, it has 4 P at 2.61 Å, where In had 4 P at 2.55 Å. At a charge of 0 the defect has the localised electron. 25% of its orbital is on one Pb, with 52% in all on four P nearby. The Pb's 4 bonds to P, of 2.61 Å, lengthen by 0.08 Å.", "At a charge of −1 it or the atoms near it can rearrange, but the best such structure that was found misses being stable by 0.49 eV where it comes nearest: it has 4 P at 2.75 to 3.24 Å, where In had 4 P at 2.55 Å, and lies 0.6 Å off the site, and one P atom has moved 1.3 Å away from the defect's site.", "The following capture's numbers are only for information, and aren't settled, since the energy of one of its two charges isn't. At a charge of 0 the defect can capture a hole from the valence-band top, which frees 1.08 eV. The atoms then move, by 2.7 amu^½ Å in mass-weighted distance, and give 0.25 eV to phonons, so the emission peaks at 0.84 eV. Of that relaxation, 0.04 eV is the correction for the cell's size, mostly for the ions' polarisation beyond it. The motion and its forces are only those within the cell. By the forces that set off that motion, the phonons' mean energy is 31 meV, and so the Huang–Rhys factor is 8.1. That makes the band 0.21 eV wide at half its height in the cold, and 0.28 eV at 300 K. The two states' parabolas cross 0.70 eV up, which is the classical barrier to capture without light. Any error in HSE06's gap passes into these energies.", "At a charge of 0 the electron is loosely trapped. In our tests such ones came out up to 1.1 eV deeper than in HSE06, so that charge's energy and levels aren't settled.", "These numbers aren't settled, and are only for information. With the Fermi level at the valence-band top, the formation energy came out at 1.04 eV at a charge of 0. A localised carrier's energy is from an orbital of the distorted cell without it, and moves with its band edge from r²SCAN to HSE06. Counted from the valence-band top, the runs put the level (+1/0) at 1.08 eV.", "With the Fermi level less than 0.04 eV above the valence-band top its energy is below zero, so it would form until it had pushed the Fermi level back.", "The functionals r²SCAN+rVV10, HSE06 and DD-RSH-CAM agree that this defect can turn positive (a donor level), and that it is stable at a charge of +1 and 0. A level counts here however deep it is, and needn't dope the crystal. Further charges may be stable in each. No level has a value in two of them. These results aren't independent: each hybrid starts from r²SCAN+rVV10's structures and spins and tries no other charge, and r²SCAN+rVV10 takes HSE06's band edges.", "Across a series of dopants on In's site in this crystal, r²SCAN+rVV10, HSE06 and DD-RSH-CAM mostly agree on the trend of the levels that all three give as values. Among 12 dopants, 31 pairs of those levels have the same charges and lie at least 5% of the gap apart in some functional, and all three put 28 of these pairs in the same order. That leaves out any level that one of them doesn't settle, on which they may agree less. On whether a dopant can turn positive, negative, both or neither anywhere in the gap, they agree for 19 of the 21 whose stable charges all three give.", "The remaining notes are on the crystal's structure and ground state.", "At its size, the gap in r²SCAN+rVV10 is typically 20 to 40% too narrow, by our tests, and can be under half the real one."]}, "run_times": {"this_property": ["Our DFT code, r²SCAN single point, 2 runs (2 atoms): 2 s (6×6×6 k-mesh) and 3 s (9×9×9 k-mesh) on 4 vCPUs (Intel Xeon).", "Our DFT code, r²SCAN single point with band energies, 3 runs (2 atoms): from 4 s (7×7×7 k-mesh, bands at 4 k-points) to 7 s (6×6×6 k-mesh, bands at 45 k-points) on 4 vCPUs, summing to 17 s.", "Our DFT code, HSE06 single point with band energies (2 atoms, 7×7×7 k-mesh, bands at 2 k-points): 11 s on 16 vCPUs (AMD EPYC).", "Our DFT code, r²SCAN DFPT Γ-point phonons, permittivity and Born charges with their ground state (2 atoms, 432 k-points, 2,000-point k-mesh for the density and further k-points of its own for the field's response): 14 s on 4 vCPUs (AMD EPYC).", "pydefect, finite-size charge corrections, 19 runs: 2 to 4 s each on 4 vCPUs (Intel Xeon), summing to 41 s.", "Its runs, timed or not, include those on the perfect crystal, and any on an element, but not those behind its hull of competing phases."]}}